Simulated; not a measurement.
{"property": "capture of carriers at a defect's level", "host": "α-quartz SiO₂", "formula": "SiO2", "space_group": "P3_221", "defect": "Al on a site of Si next to an interstitial Li", "symbol": "Al_Si–Li_i", "level": "(-1/-2)", "series": ["Capture at the levels of Al_Si–Li_i in α-quartz SiO₂", "Capture at the (-1/-2) level of Al_Si in α-quartz SiO₂, alone and with a neighbouring defect", "Capture at the (-1/-2) level of Li_i in α-quartz SiO₂, alone and with a neighbouring defect"], "method": "Every value is calculated by DFT, and not measured, in our plane-wave PAW DFT code. Each is under its method's name: the screened hybrid HSE06; DD-r²SCAN, which is r²SCAN with a share of 1/ε∞ = 0.417 of unscreened exact exchange; the middle-range hybrid HISS; or plain r²SCAN, whose gap is too narrow. The cell has 144 sites, on r²SCAN's lattice, with one mean-value k-point and smooth cutoffs centred on 510 eV (HSE06 and HISS) and 540 eV (DD-r²SCAN and r²SCAN). Each charge's start came from a search of many sites, shapes and spins in r²SCAN and HSE06, on an earlier build. HSE06 relaxed those starts. To find two states that a downhill path joins, one charge's structure is then given the other charge and relaxed. Each method relaxed both states at those spins, and followed each along the line through the minima, with closed shells kept unpolarised. Lower electronic states were searched for at both minima's structures, and not at the other points. The points take a looser SCF tolerance than the default, which moved a test's energy by under 0.2 meV. Where the carrier leaves its orbital on the defect, the difference of the two curves is extended as a straight line. Levels have Kumagai and Oba's correction (Phys. Rev. B 89, 195205), and count from that method's own band edges. The ions beyond the cell are added, as a second vibration that a point charge displaces, to the relaxation energies, Huang–Rhys factors, light, barriers and cross-sections. Cross-sections follow Alkauskas, Yan and Van de Walle (Phys. Rev. B 90, 075202), on each method's anharmonic curves. All take HSE06's electron–phonon coupling with the bands within 26 meV of the edge, uncorrected for the cell's charge, and a point charge's Sommerfeld factor at HSE06's harmonic mean mass. That analysis is by our own code. There is no spin–orbit coupling, dispersion term, vibrational entropy or narrowing of the gap by vibrations.", "lab_check": {"result": "This kind missed most of the marks that were set before it was compared with measurements. Only its levels passed. The figures are HSE06's, mostly for Si, Ge and GaN, and no gate oxide or silicon nitride was checked.", "levels": "Passed in HSE06 and DD-r²SCAN, and missed in the other two. 55 of 57 were found, and missed by 0.13 eV on average (10% of the gap), and by up to 0.67. DD-r²SCAN's missed by 0.13, HISS's by 0.18 and r²SCAN's by 0.28. Differences within a host missed by 0.14 eV, which is 90% of their mean size, though those over 0.2 eV had the right sign in 93% of pairs. The only three in oxides (Ga₂O₃ and ZnO) were all about 0.4 eV too shallow (34 to 71% of their depth). HSE06's gaps of GaN and AlN are 8% too narrow, and the other hybrids' 5 to 16% too wide. Oxides' gaps may be further off.", "relaxation_energies": "Missed. 20 were too large by 0.17 eV on average (53% of the measured mean), as an offset and not a factor, and the other hybrids' were larger still. In GaN about 0.07 eV of that comes from how the measured ones are defined. Changes within a host were good to 28%, and those over 0.1 eV had the right sign in 96% of pairs. Ten phonon energies were 37% too low, largely as they leave out the ions beyond the cell.", "light": "Missed. All 16 energies were too low, by 0.45 eV on average (17%; DD-r²SCAN's missed by 12% and HISS's by 11%) and by up to 1.3 in ZnO, though changes over 0.2 eV within a host all had the right sign. Ten widths in GaN were within 11% on average, but their order was unreliable.", "cross_sections": "Missed badly. 30 of 44 got a value. The 16 that release under three times their relaxation energy were off by a median factor of 10, and by up to 10⁵. The other 14 were off by a median factor of about 6,000, and by up to 10¹⁰ or more, nearly all too low, as were all 7 at attractive centres.", "barriers": "Missed. The cross-sections' own had a value for only 11, which missed by 0.02 eV on average, or as much as their size. Of the 16 classical barriers on the curves, 8 were under 0.1 eV, and the rest were 0.12 to 2.3 eV. So a high barrier or a small cross-section here doesn't show that the real capture is slow."}, "known_error": "A random sample, of 69 levels of 25 defects, was repeated in HSE06 in a cell about twice as large, at one k-point. In gaps over 2 eV the levels moved by 0.3% of the gap on average, the relaxation energies by 1.5% of their mean and the barriers by 5% of theirs. In narrower gaps those were 1.3%, 7% and 27%, the last mostly in a few cases. Cross-sections typically moved under twofold, but at worst by over 10⁵ (in Ge). By the later, fuller set of those repeats, about one in nine distances between the minima, and one in seven Huang–Rhys factors, moved by 10% or more. Searching 26 crossings in all coordinates changed their barriers by about 20% of their mean, and lowered 5 by over 0.1 eV. In a small cell, VASP's HSE06 repeated 172 sums of the two relaxation energies to 0.3% of their mean in the wider gaps, and to 0.5% in the narrower. In one more it ended in another electronic state, and was 55% higher. A barrier that rests on an extended curve is rough. Searching 61 defects again, with three times the random moves, found a lower state at 7 of their 183 stable charges (4%).", "definitions": "Q is the mass-weighted distance along the straight line from the higher charge's minimum (x = 0) to the lower's (x = 1). A charge's relaxation energy is its energy at the other's structure above its own minimum. Its phonon energy is from the cell's curvature along Q about that minimum, and its Huang–Rhys factor counts the phonons in its relaxation. A barrier on the curves is the least classical energy at which the two states meet, with the carrier at its band's edge. Tunnelling or a crossing off the line can make a real activation energy far lower, and a repulsive centre's field adds to it. Marcus's is (released − λ)²/4λ, for the mean relaxation energy λ, where the two are within twofold. A capture is inverted if it releases more than the final charge's relaxation energy. Light's energies are vertical ones, between the level and that band's edge. They're given where they lie in the gap and both charges keep the carrier on the defect, and don't show that it glows. A width is at half height, for a Gaussian. It takes one vibration along the line for all those in the cell, and so is narrower than they would give wherever soft and stiff ones both take part. A cross-section is for direct capture by many phonons alone, into one final structure, and is the coefficient over √(3kT/m), with the density-of-states mass. It leaves out capture through excited or hydrogen-like states, other vibrations, Auger capture and light, so a real one can be far larger. The carrier is taken to be in its band, though many oxides trap holes by themselves. A host's atom between the sites, with an empty site beside it, has sometimes just swung aside by about 1 Å, with its bonds whole. A small v is a vacancy.", "notes_with_values_in_HSE06_unless_they_name_another_method": ["Some of these results are doubtful; see the notes after them."], "band_gap_eV": {"HSE06": 7.82, "DD-r²SCAN": 10.58, "HISS": 8.97, "r²SCAN": 6.61}, "level_above_valence_band_eV": {"HSE06": 7.06, "DD-r²SCAN": 9.07, "HISS": 7.92, "r²SCAN": 6.24}, "distance_between_the_minima_u½Å": {"HSE06": 3.3, "DD-r²SCAN": 4.27, "HISS": 4.19, "r²SCAN": 3.24}, "longest_move_of_an_atom_Å": {"HSE06": 0.37, "DD-r²SCAN": 0.48, "HISS": 0.47, "r²SCAN": 0.36}, "part_of_each_relaxation_energy_from_ions_beyond_the_cell_eV": 0.33, "states": [{"charge": -1, "net_spin_μB": 1, "structure_in_HSE06": "One Al lies on a 4-fold site of Si, with 4 O at 1.70 to 1.76 Å and 1 Li at 2.56 Å. One Li lies between the sites, with 4 O at 1.83 to 1.97 Å, 1 Al at 2.56 Å and 1 Si at 2.62 Å. Those two atoms are 2.56 Å apart.", "relaxation_energy_eV": {"HSE06": 2.15, "DD-r²SCAN": 2.31, "HISS": 2.3, "r²SCAN": 2.1}, "phonon_energy_meV": {"HSE06": 33, "DD-r²SCAN": 28, "HISS": 28, "r²SCAN": 33}, "Huang_Rhys_factor": {"HSE06": 58.0, "DD-r²SCAN": 74.0, "HISS": 74.0, "r²SCAN": 56.0}}, {"charge": -2, "net_spin_μB": 0, "structure_in_HSE06": "One Al lies on a 4-fold site of Si, with 4 O at 1.70 to 1.76 Å and 1 Li at 2.57 Å. One Li lies between the sites, with 4 O at 1.76 to 1.95 Å and 1 Al at 2.57 Å. Those two atoms are 2.57 Å apart. Of the host's other atoms, these have drawn together: Si–Si from 3.06 to 2.28 Å.", "relaxation_is_a_rough_one_from_an_extended_curve_in": "r²SCAN", "relaxation_energy_eV": {"HSE06": 2.02, "DD-r²SCAN": 2.42, "HISS": 2.43, "r²SCAN": 1.92}, "phonon_energy_meV": {"HSE06": 47, "DD-r²SCAN": 46, "HISS": 47, "r²SCAN": 46}, "Huang_Rhys_factor": {"HSE06": 39.0, "DD-r²SCAN": 48.0, "HISS": 48.0, "r²SCAN": 37.0}}], "electron_capture": {"reaction": "Al_Si–Li_i(-1) + e⁻ → Al_Si–Li_i(-2)", "centre": "repulsive", "energy_released_eV": {"HSE06": 0.76, "DD-r²SCAN": 1.51, "HISS": 1.06, "r²SCAN": 0.37}, "Marcus's_barrier_eV": {"HSE06": 0.21, "DD-r²SCAN": 0.08, "HISS": 0.18, "r²SCAN": 0.34}, "absorbed_light_that_frees_the_carrier_eV": {"HSE06": 2.91, "DD-r²SCAN": 3.83, "HISS": 3.35, "r²SCAN": 2.46}, "doubts_on_the_cross_section": "A point charge overstates the repulsion of so heavy or weakly screened a carrier.", "direct_multiphonon_cross_section_at_300_K_cm²": {"HSE06": 7.6e-22, "r²SCAN": 6.4e-24}, "in_HSE06": {"coupling_eV_per_u½Å": 0.12, "coupling_taken_at": "Al_Si–Li_i(-2)", "Sommerfeld_factor_at_300_K": 3.5e-05, "coefficient_at_300_K_cm³_per_s": 1.3e-14, "cross_section_cm²": {"150 K": "under 1e-24", "450 K": 2.6e-20}, "its_activation_energy_near_300_K_eV": 0.25}}, "hole_capture": {"reaction": "Al_Si–Li_i(-2) + h⁺ → Al_Si–Li_i(-1)", "centre": "attractive", "energy_released_eV": {"HSE06": 7.06, "DD-r²SCAN": 9.07, "HISS": 7.92, "r²SCAN": 6.24}, "barrier_rests_on_an_extended_curve_in": "r²SCAN", "barrier_on_the_curves_eV": {"HSE06": "over 2.5", "DD-r²SCAN": "over 2.5", "HISS": "over 2.5", "r²SCAN": "over 2.5"}, "Marcus's_barrier_eV": {"HSE06": "over 2.5", "DD-r²SCAN": "over 2.5", "HISS": "over 2.5", "r²SCAN": 2.23}, "emitted_light_eV": {"HSE06": 4.92, "DD-r²SCAN": 6.75, "HISS": 5.62, "r²SCAN": 4.15}, "its_width_at_0_K_eV": {"HSE06": 0.77, "DD-r²SCAN": 0.77, "HISS": 0.76, "r²SCAN": 0.77}, "doubts_on_the_cross_section": "In HSE06 the capture releases over three times its relaxation energy, where one vibration gives far too little, and other routes usually take over. An attractive centre often captures much faster through its hydrogen-like states.", "direct_multiphonon_cross_section_at_300_K_cm²": {"HSE06": "under 1e-24", "r²SCAN": "under 1e-24"}, "in_HSE06": {"coupling_eV_per_u½Å": 0.014, "coupling_taken_at": "Al_Si–Li_i(-1)", "Sommerfeld_factor_at_300_K": 130.0}}, "agreement_between_methods": {"the_level_lies": {"in the gap's upper half": "HSE06, DD-r²SCAN, HISS and r²SCAN"}, "the_lower_barrier_on_the_curves_is": {"the electron's": "HSE06, DD-r²SCAN, HISS and r²SCAN"}, "the_electron's_capture_is": {"not inverted": "HSE06, DD-r²SCAN, HISS and r²SCAN"}, "the_hole's_capture_is": {"inverted": "HSE06, DD-r²SCAN, HISS and r²SCAN"}, "range_of_λ_among_the_hybrids_as_percent_of_its_mean": 13}, "atoms_in_HSE06": {"orbital_that_takes_the_carrier": "By Löwdin's projections at x = 0.5 and one k-point, which can make like atoms differ, it has 30% on Si2 (mostly p), 23% on Si1 (mostly p), 18% on O5 (mostly p) and 8% on O8 (mostly p), and 3% on the half of the atoms that is furthest from the defect.", "bonds_and_near_distances_that_change_most_Å_from_-1_to_-2": ["Si1–Si2 2.663 → 2.281", "Si1–O6 1.698 → 1.819", "Si1–O7 1.624 → 1.696", "Si1–O5 1.652 → 1.721", "O5–Li1 1.829 → 1.763", "Si2–O8 1.676 → 1.742"], "columns": "atom | place at x = 0, in Å from the defect's middle | move to x = 1, in Å | moments at x = 0 and 1, in μB | Bader charges likewise", "nearest_atoms": ["Al1 | -1.27 -0.09 -0.10 | -0.01 0.00 0.02 | 0.00 0.00 | 2.59 2.59", "Li1 | 1.27 0.09 0.10 | -0.01 -0.01 0.06 | 0.01 0.00 | 0.89 0.89", "O1 | -2.19 -1.33 -0.82 | -0.01 0.01 0.00 | 0.00 0.00 | -1.68 -1.68", "O2 | -2.24 1.14 0.58 | -0.04 0.00 0.01 | 0.00 0.00 | -1.68 -1.68", "O3 | -0.07 0.61 -1.17 | -0.01 0.01 0.04 | 0.00 0.00 | -1.69 -1.69", "O4 | -0.13 -0.73 1.09 | -0.06 0.00 0.05 | 0.00 0.00 | -1.69 -1.70", "O5 | 2.47 -1.09 -0.60 | -0.18 -0.17 0.28 | 0.18 0.00 | -1.82 -1.68", "O6 | 2.97 1.00 0.50 | -0.03 -0.01 -0.15 | 0.00 0.00 | -1.69 -1.68", "Si1 | 3.84 -0.24 -0.24 | -0.05 -0.18 -0.15 | 0.19 0.00 | 3.20 2.65", "Si2 | 2.99 -2.21 -1.83 | 0.02 0.11 0.09 | 0.31 0.00 | 2.90 2.47", "O7 | 4.76 0.57 -1.31 | 0.14 0.03 0.14 | 0.05 0.00 | -1.70 -1.69", "O8 | 4.22 -2.82 -2.79 | -0.08 -0.01 -0.05 | 0.10 0.00 | -1.69 -1.68"]}, "curves_in_HSE06": {"columns": "x | Q in u½Å | the cell's energy in eV above its own minimum, of Al_Si–Li_i(-1) | of Al_Si–Li_i(-2). Brackets mark a point that the curve leaves out, as one charge's electrons are changing their state there or before it, and a dash one that wasn't obtained.", "points": ["-1.72 | -5.69 | 3.000 | –", "-1.16 | -3.83 | 1.317 | (3.223)", "-0.69 | -2.26 | 0.551 | (2.603)", "-0.30 | -0.99 | 0.118 | (2.177)", "0.00 | 0.00 | 0.000 | 1.684", "0.25 | 0.82 | 0.094 | 1.141", "0.50 | 1.65 | 0.403 | 0.583", "0.75 | 2.47 | 0.964 | 0.162", "1.00 | 3.30 | 1.814 | 0.000", "1.24 | 4.09 | 2.919 | 0.173", "1.44 | 4.75 | 4.084 | 0.619", "1.65 | 5.43 | 5.531 | 1.418", "1.86 | 6.13 | 7.258 | 2.620"]}, "host_crystal": {"primitive_cell_Å": ["4.9192 0.0000 0.0000", "-2.4596 4.2602 0.0000", "0.0000 0.0000 5.4160"], "supercell_matrix": [[-2, 1, 0], [-2, -3, 0], [2, 1, 2]], "nearest_image_Å": 13, "means_over_directions_in_r²SCAN": {"optical_permittivity": 2.4, "static_permittivity": 4.5, "mean_longitudinal_optical_phonon_meV": 124}, "masses_of_one_band_and_valley_in_HSE06": {"electron": {"density_of_states": 0.49, "harmonic_mean": 0.49}, "hole": {"density_of_states": 4.2, "harmonic_mean": 3.0}}}, "notes_on_the_results": {"notes_with_values_in_HSE06_unless_they_name_another_method": ["Al_Si–Li_i(-1) is never the lowest charge (a negative U), by at least 0.62 eV: 0 and -2 are equal at 7.68 eV from the valence band's edge.", "In the search for starts this pair at -2 lay above its separated parts at every Fermi level, so there it isn't bound, and would last only while they can't move.", "In DD-r²SCAN and HISS an atom ended over 0.25 Å from its start, so the values are for another structure than HSE06's.", "A level that involves a strongly relaxed state can depend on the cell. "]}, "run_times": ["HSE06 relaxation and search for lower electronic states in our DFT code, 3 runs (145 atoms): 20 to 25 s each on one H100.", "HSE06 in our DFT code: both charges' relaxations, the points of both curves, and the searches for lower electronic states (145 atoms): 141 s on one H100.", "HSE06 relaxation of the perfect supercell, and band edges in the primitive cell, in our DFT code (144 atoms): 15 s on one H200.", "HSE06 electron–phonon couplings with the band edges in our DFT code (145 atoms): 112 s on one H100.", "DD-r²SCAN in our DFT code: both charges' relaxations, the points of both curves, and the searches for lower electronic states (145 atoms): 310 s on one H100.", "DD-r²SCAN relaxation of the perfect supercell, and band edges in the primitive cell, in our DFT code (144 atoms): 14 s on one H200.", "HISS in our DFT code: both charges' relaxations, the points of both curves, and the searches for lower electronic states (145 atoms): 279 s on one H100.", "HISS relaxation of the perfect supercell, and band edges in the primitive cell, in our DFT code (144 atoms): 24 s on one H200.", "r²SCAN in our DFT code: both charges' relaxations, the points of both curves, and the searches for lower electronic states (145 atoms): 649 s on 32 vCPUs (AMD EPYC 9755).", "r²SCAN relaxation of the perfect supercell, and band edges in the primitive cell, in our DFT code (144 atoms): 10 s on 32 vCPUs (AMD EPYC)."]}